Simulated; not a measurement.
{"formula": "Fe2NiSi", "space_group": "I4/mmm", "property": "band gap", "method": {"name": "HSE06, without phonons or spin–orbit coupling", "program": "dft", "known_error": "In our tests HSE06 closed several narrow gaps, of up to 0.3 eV, and an optical one of 0.75 eV. A zero can also be false where the real crystal has a lower symmetry."}, "notes": ["The remaining notes are on the crystal's structure and ground state.", "r²SCAN puts the magnetic metals Cr, Fe and Co too low in energy beside many of their compounds, so one that has been made can seem unstable, most of all where that element is among its competing phases.", "r²SCAN can give a metal moments that are too large, or that the real one lacks, and can choose the wrong order."], "caution": "The crystal's structure or ground state is in some doubt; see the notes after the results.", "values": {"band_gap_eV": 0.0}, "structure": {"cell": {"a": 3.438, "c": 7.519}, "sites": [["Fe", "4d", 0, 0.5, 0.25], ["Ni", "2a", 0, 0, 0], ["Si", "2b", 0, 0, 0.5]], "relaxed_in": "r²SCAN", "starting_structure": "a calculated one from the Alexandria database"}, "ground_state": {"method": "r²SCAN", "program": "dft", "energy_above_hull_meV_per_atom": 31, "band_gap_eV": 0.0, "magnetic_order": "ferromagnetic"}, "notes_on_the_results": {"notes": ["Neither spin has a gap at the Fermi level in HSE06.", "The remaining notes are on the crystal's structure and ground state.", "Another structure of this formula, one from the Materials Project in space group F-43m, lies 18 meV per atom below the crystal."]}, "run_times": {"this_property": ["HSE06 single point with band energies (4 atoms, 432 k-points, bands at 8 k-points, spin-polarised): 29 s on 16 vCPUs (Intel Xeon).", "HSE06 single point (4 atoms, 432 k-points, spin-polarised): 12 s on 16 vCPUs (AMD EPYC).", "Together these used 11 vCPU-minutes."]}}